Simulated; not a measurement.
{"material": "amorphous As₃₀Ga₅Te₆₅", "family": "selector and phase-change alloys", "design": {"base": "Te", "second": "As", "second_percent": 30, "third": "Ga", "third_percent": 5, "fourth": null, "fourth_percent": 0}, "nominal_atomic_percent": {"As": 30.0, "Ga": 5.0, "Te": 65.0}, "method": "One cell of this glass, which learned potentials quenched from the melt and DFT then relaxed. One cell's values scatter about the glass's. The melts were cooled under a load, which was chosen to bring six trial glasses near their measured densities. So fast a quench leaves more disorder than a real glass has, and the composition may really crystallise or unmix. VASP then calculated the cells in r²SCAN+rVV10 at one k-point, without spin. A cell counts as relaxed if no force is over 0.15 eV/Å. A learned potential proposes how the ions follow a strain or a field, and directions in which it slides are pinned. That can leave one cell's modulus a fifth too high. The moduli are Voigt's averages, an upper bound. Neighbours are counted within 0.4 Å of the sum of their covalent radii but not across four-membered rings, and their means are over the atoms. The mean bond length averages each kind of bond's median. The formation energy is from the elements' crystals and molecules, whose runs had their own cutoff and k-meshes, with no correction. The electrons' responses are plain r²SCAN's. The spectrum is of independent electrons on a finer mesh, with the empty bands raised by HSE06's shift. Tauc's line is fitted where α is 100,000 to 400,000 per cm. The index is at 1550 nm, from that spectrum alone. The index leaves out the defects' absorption, below the Tauc gap or under 0.25 eV in r²SCAN. A nearly gapless cell's index can be a fifth from the others'.", "check_against_measurements": {"summary": "Against measurements on chalcogenide films and glasses, this method's mean error, and its root-mean-square error in a change, were: density 3% low and 4% (32 cases, and 1 with no value); Young's modulus 14% low and 20% (32 cases); index 7% high and 11% (18 cases); dielectric constant κ 4% high and 24% (8 cases, and 2 with no value); Tauc gap 22% low and 29% (27 cases). Over amorphous materials of all sorts, they were 1% high and 2% for 50 bond lengths, and 1% high and 13% for 53 coordination numbers. Between like materials the Tauc gap did no better than predicting no change. There were too few cases to judge dielectric constant κ. No formation energy or thermal conductivity was compared.", "properties": {"density": {"bar": "met", "least_change_taken_as_resolved": "10%"}, "Young's modulus": {"bar": "missed, with an error in a change of 20%, against a bar of 13% and 44% for predicting no change", "least_change_taken_as_resolved": "22%"}, "refractive index": {"bar": "missed, with an error in a change of 11%, against a bar of 3.5% and 22% for predicting no change", "least_change_taken_as_resolved": "13%"}, "mean bond length": {"bar": "missed, with an error in a change of 2.7% among films, against a bar of 2% and 22% for predicting no change", "least_change_taken_as_resolved": "4%"}, "mean coordination number": {"bar": "missed, with an error in a change of 13% (15% among films), against a bar of 10% and 69% for predicting no change", "least_change_taken_as_resolved": "17%"}}, "failed": {"Tauc gap, between like materials": "an error in a change of 29%, against a bar of 9% and 24% for predicting no change"}}, "atoms_in_the_cell": {"As": 31, "Ga": 5, "Te": 67}, "density_g_per_cm3": 5.44, "youngs_modulus_gpa": 18.38, "mean_coordination": 2.485, "mean_bond_length_angstrom": 2.673, "formation_energy_ev_per_atom": 0.07, "refractive_index": 4.51, "tauc_gap_ev": 0.671, "bulk_modulus_gpa": 18.027, "shear_modulus_gpa": 6.91, "hse06_gap_between_levels_at_gamma_ev": 0.305, "failures": ["It gave no response to a field. Its gap in r²SCAN is under 0.25 eV, which is too narrow for a finite field."], "structure_from_the_learned_potential": {"cubic_cell_side_angstrom": 14.884, "positions_angstrom": {"As": [[3.353, 2.587, 3.043], [11.487, 14.069, 13.203], [14.553, 5.123, 0.65], [2.51, 3.795, 13.872], [0.113, 0.179, 6.079], [4.75, 14.226, 1.93], [7.357, 13.956, 4.386], [10.523, 10.528, 3.578], [3.762, 12.651, 0.278], [8.455, 4.135, 12.367], [9.7, 10.979, 14.698], [13.002, 5.364, 3.99], [4.398, 8.989, 14.261], [14.574, 6.623, 2.604], [9.178, 13.784, 6.06], [1.977, 5.671, 12.345], [3.693, 10.485, 10.595], [9.589, 7.13, 12.768], [8.225, 0.762, 2.77], [13.587, 14.605, 14.462], [4.407, 5.018, 0.006], [6.04, 11.543, 12.74], [12.169, 0.113, 11.02], [5.904, 3.043, 0.299], [6.786, 7.232, 5.642], [11.913, 3.662, 2.529], [12.272, 13.0, 7.97], [13.074, 8.414, 1.808], [6.75, 4.743, 5.992], [13.441, 12.978, 10.254], [5.592, 11.004, 0.22]], "Ga": [[9.111, 1.718, 8.944], [4.736, 8.707, 3.313], [3.407, 9.601, 6.898], [1.123, 1.104, 11.957], [4.378, 13.317, 8.384]], "Te": [[0.057, 3.772, 4.815], [6.437, 14.1, 9.851], [11.434, 10.455, 7.62], [3.507, 7.566, 5.309], [12.499, 1.09, 6.461], [8.521, 8.653, 14.593], [11.134, 3.985, 12.064], [10.847, 7.903, 3.139], [8.137, 4.62, 0.071], [14.557, 12.53, 6.594], [0.017, 4.481, 11.032], [14.552, 8.07, 6.423], [4.702, 13.796, 12.953], [7.535, 11.126, 9.275], [14.069, 5.462, 7.36], [2.559, 11.467, 5.2], [8.544, 12.316, 12.742], [4.087, 4.419, 6.031], [0.681, 11.231, 1.302], [7.046, 14.51, 0.702], [10.553, 3.92, 9.314], [10.711, 14.781, 2.18], [13.041, 12.439, 1.024], [6.69, 8.799, 10.691], [9.441, 7.553, 6.185], [13.491, 2.453, 8.833], [8.42, 11.271, 2.172], [0.728, 0.623, 9.33], [13.706, 9.319, 8.795], [10.239, 4.796, 5.988], [2.937, 5.06, 2.199], [6.576, 2.068, 9.636], [5.646, 11.222, 7.224], [2.929, 2.353, 7.655], [0.121, 2.196, 2.42], [5.584, 6.167, 11.843], [11.41, 13.606, 4.683], [2.277, 12.552, 9.711], [5.996, 2.971, 2.938], [8.075, 1.534, 12.353], [4.937, 11.274, 3.754], [0.658, 13.598, 13.046], [6.34, 0.9, 6.037], [7.294, 5.169, 8.534], [2.393, 10.016, 12.831], [9.481, 4.389, 3.348], [3.557, 14.742, 6.307], [14.203, 2.576, 13.115], [6.911, 7.334, 3.025], [0.504, 7.067, 13.978], [11.856, 10.931, 10.993], [8.767, 10.51, 5.505], [9.336, 8.062, 10.37], [1.653, 5.112, 8.619], [2.889, 8.548, 1.463], [4.716, 5.945, 9.251], [3.267, 1.209, 0.788], [12.225, 7.296, 12.524], [11.883, 5.181, 0.346], [9.976, 14.256, 9.777], [10.295, 1.272, 14.276], [9.236, 1.612, 6.273], [3.452, 2.353, 11.915], [14.867, 14.532, 3.529], [2.393, 8.733, 9.132], [12.781, 9.911, 13.425], [14.322, 10.045, 3.456]]}}, "structure_relaxed_by_dft": {"cubic_cell_side_angstrom": 15.074, "positions_angstrom": {"As": [[3.4, 2.61, 3.103], [11.745, 14.067, 13.286], [14.563, 5.252, 0.685], [2.475, 3.914, 14.07], [14.992, 0.657, 6.1], [4.797, 14.434, 1.969], [7.45, 14.228, 4.473], [10.633, 10.748, 3.543], [3.846, 12.864, 0.29], [8.456, 3.962, 12.68], [9.761, 11.102, 15.061], [13.25, 5.308, 4.125], [4.435, 9.204, 14.341], [14.671, 6.725, 2.672], [9.253, 14.151, 6.197], [1.943, 5.915, 12.656], [3.819, 10.643, 10.767], [9.467, 7.218, 12.959], [8.363, 0.806, 2.81], [13.877, 14.86, 14.362], [4.423, 5.048, 0.067], [6.174, 11.791, 12.84], [12.174, 14.979, 11.001], [5.846, 2.966, 0.301], [6.561, 7.343, 5.734], [11.949, 3.746, 2.632], [12.603, 13.144, 7.883], [13.134, 8.512, 1.889], [6.646, 4.849, 6.161], [13.542, 12.998, 10.28], [5.658, 11.208, 0.142]], "Ga": [[9.182, 1.559, 9.169], [4.853, 8.828, 3.177], [3.676, 9.797, 6.898], [1.283, 1.187, 11.988], [4.359, 13.423, 8.42]], "Te": [[0.174, 3.615, 4.5], [6.187, 14.291, 10.117], [12.034, 10.564, 7.42], [3.762, 7.701, 5.317], [12.529, 1.273, 6.77], [8.593, 8.763, 14.906], [11.125, 4.088, 12.337], [11.063, 8.137, 3.504], [8.207, 4.374, 0.197], [14.967, 13.082, 6.603], [15.006, 4.864, 11.278], [0.126, 8.017, 6.493], [4.746, 14.003, 13.105], [7.883, 11.117, 8.978], [14.69, 5.385, 7.283], [2.709, 11.558, 5.144], [8.735, 12.436, 13.034], [4.062, 4.337, 6.343], [0.867, 11.342, 1.302], [7.127, 14.726, 0.796], [10.684, 3.751, 9.608], [10.701, 14.673, 2.178], [13.541, 12.837, 1.021], [6.75, 8.949, 10.468], [9.372, 7.741, 6.442], [13.65, 2.458, 9.174], [8.346, 11.216, 2.296], [0.76, 0.589, 9.439], [14.214, 9.317, 8.768], [10.498, 5.215, 6.168], [2.931, 5.051, 2.234], [6.626, 1.966, 9.795], [5.805, 11.511, 7.157], [2.955, 2.086, 7.871], [14.852, 2.092, 2.163], [5.733, 6.552, 12.15], [11.513, 13.993, 4.851], [2.27, 12.488, 9.688], [6.011, 2.928, 2.94], [8.411, 1.346, 12.5], [5.09, 11.383, 3.687], [0.897, 13.916, 13.15], [6.346, 0.922, 6.146], [7.447, 5.159, 8.652], [2.418, 10.237, 12.953], [9.587, 4.496, 3.666], [3.492, 14.786, 6.349], [14.369, 2.561, 13.022], [7.035, 7.393, 3.172], [0.303, 7.234, 14.218], [11.963, 10.897, 10.766], [9.254, 10.916, 5.758], [9.418, 8.255, 10.591], [1.736, 4.917, 9.053], [2.988, 8.572, 1.365], [4.942, 6.008, 9.594], [3.245, 1.24, 0.85], [12.111, 7.45, 12.79], [11.909, 5.359, 0.502], [10.004, 14.198, 9.745], [10.496, 1.023, 14.438], [9.091, 1.787, 6.478], [3.51, 2.594, 12.063], [14.73, 14.758, 3.702], [2.732, 8.815, 9.148], [12.562, 10.138, 13.435], [14.442, 10.284, 3.357]]}}, "run_times": ["melt and quench on a learned NEP in LAMMPS, and an anneal on PET-MAD-S 1.6, 6 runs (97 to 103 atoms): 967 to 1,120 s each on 4 vCPUs (AMD EPYC).", "r²SCAN+rVV10 relaxation in VASP, 6 runs (97 to 103 atoms): 697 to 2,685 s each on 16 vCPUs (AMD EPYC).", "a step, with no result, 4 runs: 74 to 183 s each on 16 vCPUs (AMD EPYC, Intel Xeon).", "r²SCAN+rVV10 elastic constants in VASP, 6 runs (97 to 103 atoms): 1,058 to 2,227 s each on 16 vCPUs (AMD EPYC).", "HSE06 levels in VASP, 4 runs (97 to 103 atoms): 197 to 767 s each on 16 vCPUs (AMD EPYC, Intel Xeon).", "r²SCAN optical spectrum in VASP, 4 runs (97 to 103 atoms): 695 to 945 s each on 16 vCPUs (AMD EPYC)."]}